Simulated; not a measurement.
{"formula": "MnFe2Ga3", "space_group": "Cmmm", "property": "Bader charges", "method": {"name": "r²SCAN, with Bader's analysis of the density", "program": "our DFT code", "known_error": "In our tests on over 100 crystals, our DFT code's and VASP's mean charges of an element differed by 0.01 e in the median, and by about 0.3 e at most, in perchlorates, where our DFT code's match a calculation with all the electrons."}, "notes": ["A Bader charge is not an oxidation state: in a salt it's usually smaller, and in an alloy it also counts how the atoms share the space.", "Our own script averages the atoms' charges, and gives any maximum of the density on a bond between two like atoms of a non-metal or metalloid to those atoms.", "Electrons between the atoms, as in an electride, count as an atom's unless the density has a maximum there.", "The remaining notes are on the crystal's structure and ground state.", "r²SCAN puts the magnetic metals Cr, Fe and Co too low in energy beside many of their compounds, so one that has been made can seem unstable, most of all where that element is among its competing phases.", "r²SCAN can give a metal moments that are too large, or that the real one lacks, and can choose the wrong order."], "structure": {"cell": {"a": 3.744, "b": 11.332, "c": 3.743}, "sites": [["Mn", "2a", 0, 0, 0], ["Fe", "4i", 0, 0.3296, 0], ["Ga", "2c", 0.5, 0, 0.5], ["Ga", "4j", 0, 0.167, 0.5]], "relaxed_in": "r²SCAN", "starting_structure": "a calculated one from the Alexandria database"}, "values": {"mean_charges_e": {"Mn": 0.36, "Fe": 0.08, "Ga": -0.17}, "mean_basin_volumes_Å3": {"Mn": 11.9, "Fe": 12.4, "Ga": 14.2}}, "ground_state": {"method": "r²SCAN", "program": "our DFT code", "energy_above_hull_meV_per_atom": 9, "magnetic_order": "antiferromagnetic"}, "run_times": {"this_property": ["Our DFT code, r²SCAN single point with Bader charges (12 atoms, 600 k-points, spin-polarised): 28 s on 16 vCPUs (AMD EPYC)."]}}